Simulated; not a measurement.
{"formula": "Tm5Tl3", "space_group": "P6_3/mcm", "property": "relaxed structure and formation energy", "method": {"name": "r²SCAN", "program": "our DFT code", "known_error": "On compounds of trivalent lanthanides with 4f in the core in our tests, it missed measured volumes by 1.5% and five formation enthalpies by 0.1 eV per atom on average. Its competing phases and elements may have used one too. Put on one zero, their energies agreed within 0.13 meV per atom in nine of ten, but about one magnetic run in fifty ended in another state."}, "notes": ["A learned potential took the relaxation's first steps, and DFT finished it. No distortion of lower symmetry was looked for, except any that an order of spins or orbitals brings, so the crystal may be unstable against one.", "The values with spin–orbit coupling rest on a further run, with no atom moved. All the others leave it out. In our tests on six compounds, our DFT code and VASP differed by 0.01 eV per atom on average in the coupling's effect on the formation energy. The coupling's change in the states at the Fermi level is from a coarse mesh of k-points, which in our tests left it up to 0.06 per eV per atom off.", "The hull is built from a list of measured and predicted phases of these elements, in the same method. Most of those were relaxed by a learned potential and then loosely by DFT, which in a few left the potential's cell as it was.", "The states at the Fermi level are averaged over about 0.1 eV.", "A label such as Tm1 counts that element's sites, in the structure's order.", "Tm is calculated as trivalent, with its 4f electrons held in the core, so their moment and levels are left out. Its PAW file is pslibrary's, regenerated with an added f projector that was set by agreement with VASP.", "Its values with spin–orbit coupling are our DFT code's without it, plus the changes that VASP finds in r²SCAN, since our DFT code can't add it with our PAW files that hold 4f electrons in the core."], "structure": {"cell": {"a": 8.835, "c": 6.513}, "sites": [["Tm", "4d", "1/3", "2/3", 0], ["Tm", "6g", 0.2366, 0, 0.25], ["Tl", "6g", 0.5985, 0, 0.25]], "relaxed_in": "r²SCAN", "before_relaxation": {"source": "a calculated one from the Materials Project", "space_group": "P6_3/mcm", "cell": {"a": 8.828, "c": 6.522}, "sites": [["Tm", "4d", "1/3", "2/3", 0], ["Tm", "6g", 0.2359, 0, 0.25], ["Tl", "6g", 0.5985, 0, 0.25]]}}, "values": {"formation_energy_eV_per_atom": -0.414, "energy_above_hull_meV_per_atom": 2, "band_gap_eV": 0.0, "states_at_fermi_level_per_eV_per_atom": 1.0, "unenhanced_sommerfeld_coefficient_mJ_per_K2_per_mol_of_atoms": 2.35, "density_g_per_cm3": 11.0, "volume_Å3_per_atom": 27.52, "magnetic_order_without_4f_moments": "none", "formation_energy_with_spin_orbit_eV_per_atom": -0.455, "band_gap_with_spin_orbit_eV": 0.0, "states_at_fermi_level_with_spin_orbit_per_eV_per_atom": 1.0, "dimensions_of_bonding": 3, "is_polar": false, "nearest_neighbours_Å": {"Tm–Tl": 3.09}, "neighbours": {"Tm1": "6 Tl at 3.15 Å and 8 Tm (2 at 3.26 and 6 at 3.82 Å)", "Tm2": "5 Tl (2 at 3.09, 1 at 3.20 and 2 at 3.57 Å) and 10 Tm (2 at 3.62, 4 at 3.82 and 4 at 3.87 Å)", "Tl": "9 Tm at 3.09 to 3.57 Å and 2 Tl at 3.69 Å"}, "lowest_mixture_of_other_formulas": [{"formula": "Tm3Tl2", "space_group": "I4/mcm", "share_of_atoms": 0.938, "formation_energy_eV_per_atom": -0.443, "structure_is_by_analogy": true}, {"formula": "Tm", "share_of_atoms": 0.062}], "energy_above_that_mixture_meV_per_atom": 2}, "notes_on_the_results": {"notes": ["The formation energy is relative to hcp Tm (with weak ferromagnetic 5d moments in r²SCAN; another order or stacking of that metal may lie slightly lower) and hcp Tl.", "Another structure of this formula, one built by analogy with a form of Tm₅Ga₃, in space group C2/m, lies 2 meV per atom below the crystal, which counts as a tie, and has nearly the same volume.", "The relaxed crystal is itself among the listed phases, one from the Materials Project, and the Materials Project or the COD lists a sample in its space group.", "Formation energies here have false steps from one lanthanide to the next. The energy above the hull mostly cancels these steps. These calculations overstate the lanthanides' contraction. In our r²SCAN tests against measured cells, insulators' volumes were typically 2% too large with Pr or Nd and 1 to 2% too small with Dy to Tm, against 0.5% too large with Y, La or Lu.", "No lower state came from starting with parallel or opposed spins.", "Its lanthanide's own metal may have a lower magnetic order or stacking than we have counted, which could raise the energy above the hull slightly.", "In r²SCAN the crystal came out without moments, but a metal with much Tm can have a lower state with weak 5d moments, as the element has. Its formation energy, and any height above the hull, would then be slightly too high."]}, "run_times": {"relaxation_and_ground_state": ["The learned potential PET-OMat, first guess at the structure, which DFT may not use (16 atoms): 7 s on 4 vCPUs (AMD EPYC).", "Our DFT code, r²SCAN single point, 7 runs (16 atoms): from 14 s (96 k-points, light settings) to 83 s (36 k-points, spin-polarised) on 4 vCPUs (AMD EPYC), summing to 5.5 min.", "Our DFT code, r²SCAN single point, 10 runs: from 18 s (16 atoms, 288 k-points) to 2.6 min (16 atoms, 96 k-points, spin-polarised, light settings) on 16 vCPUs (AMD EPYC), summing to 9.8 min.", "Our DFT code, r²SCAN relaxation (16 atoms, 150 k-points, 4 steps): 15 s on 16 vCPUs (AMD EPYC).", "Our DFT code, r²SCAN single point with band energies (16 atoms, 150 k-points, bands at 68 k-points): 14 s on 16 vCPUs (AMD EPYC)."]}}